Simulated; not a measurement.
{"formula": "Ni12Sn3Ge", "space_group": "P4/mmm", "property": "Bader charges", "method": {"name": "r²SCAN, with Bader's analysis of the density", "program": "our DFT code", "known_error": "In our tests on over 100 crystals, our DFT code's and VASP's mean charges of an element differed by 0.01 e in the median, and by about 0.3 e at most, in perchlorates, where our DFT code's match a calculation with all the electrons."}, "notes": ["Sites are numbered by element in the order of the structure's list, and are given only where an element's atoms differ by 0.05 e or more.", "A Bader charge is not an oxidation state: in a salt it's usually smaller, and in an alloy it also counts how the atoms share the space.", "Our own script averages the atoms' charges, and gives any maximum of the density on a bond between two like atoms of a non-metal or metalloid to those atoms.", "Electrons between the atoms, as in an electride, count as an atom's unless the density has a maximum there.", "The values leave out spin–orbit coupling."], "caution": "The crystal's structure or ground state is in some doubt; see the notes after the results.", "values": {"mean_charges_e": {"Ni": -0.16, "Sn": 0.58, "Ge": 0.21}, "charges_of_unlike_sites_e": {"Ni1": -0.21, "Ni2": -0.04, "Ni3": -0.2, "Ni4": -0.19, "Ni5": -0.13}, "mean_basin_volumes_Å3": {"Ni": 11.5, "Sn": 14.7, "Ge": 12.6}}, "structure": {"cell": {"a": 3.658, "c": 14.547}, "sites": [["Ni", "1a", 0, 0, 0], ["Ni", "1b", 0, 0, 0.5], ["Ni", "2g", 0, 0, 0.2561], ["Ni", "4i", 0, 0.5, 0.1279], ["Ni", "4i", 0, 0.5, 0.3849], ["Sn", "1c", 0.5, 0.5, 0], ["Sn", "2h", 0.5, 0.5, 0.2554], ["Ge", "1d", 0.5, 0.5, 0.5]], "relaxed_in": "r²SCAN", "starting_structure": "a calculated one from the Alexandria database"}, "ground_state": {"method": "r²SCAN", "program": "our DFT code", "energy_above_hull_meV_per_atom": 9, "magnetic_order": "ferromagnetic", "kind_of_order_is_decided_in_this_method": false}, "notes_on_the_results": {"notes": ["The remaining notes are on the crystal's structure and ground state.", "The magnetic order is undecided, since the lowest states are too close to rank with confidence. DFT often gives a metal weak moments that the real one lacks, so this one's may not be real."]}, "run_times": {"this_property": ["Our DFT code, r²SCAN single point with Bader charges (16 atoms, 1,296 k-points, spin-polarised): 5.6 min on 16 vCPUs (Intel Xeon)."]}}